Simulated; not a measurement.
{"formula": "Nb2PdPt3", "space_group": "Pmm2", "property": "optical response and colour of a metal", "method": {"name": "r²SCAN", "program": "dft", "known_error": "In our tests on 21 metals, its reflectance near 633 nm missed the measured one by 4 percentage points in the median, but by 19 to 28 in copper, TiN and AuAl₂, and in an earlier test by 38 in VN."}, "notes": ["The spectrum is that of independent particles, without local fields or spin–orbit coupling. The free electrons' damping isn't calculated, but taken as 0.1 eV. The transitions between bands are smeared by 0.1 eV, and their lifetimes, which would smooth peaks and dips, are left out.", "A reflectance is a flat surface's at normal incidence, and the colour is that of its mirror reflection in daylight. They and ε are means over polarisations. The film is free-standing and has that mean ε, and the sunlight is AM1.5G. The sphere is far smaller than the wavelength, and a value for a range is a mean over photon energy. The dip is the lowest clear local minimum from 390 to 750 nm, and its place is only rough.", "The lowest plasmon is taken as the first energy at which ε₁ rises through zero with an ε₂ under 2, or under 5 if that zero is sharp. The strongest peak of energy loss can lie far higher. Over 8 eV ε₁ often grazes zero, so the plasmon can be many eV wide, and another zero could have counted. Its energy hasn't been tested against measurement."], "structure": {"cell": {"a": 2.812, "b": 3.962, "c": 8.486}, "sites": [["Nb", "1a", 0, 0, 0], ["Nb", "1d", 0.5, 0.5, 0.5001], ["Pd", "1a", 0, 0, 0.6671], ["Pt", "1a", 0, 0, 0.3393], ["Pt", "1d", 0.5, 0.5, 0.1646], ["Pt", "1d", 0.5, 0.5, 0.8327]], "relaxed_in": "r²SCAN", "starting_structure": "a calculated one from the Open Quantum Materials Database"}, "values": {"unscreened_plasma_energy_of_free_electrons_eV": 6.14, "least_unscreened_plasma_energy_over_polarisations_eV": 3.62, "polarisation_of_plasmon_and_onset": "along a", "lowest_plasmon_eV": 12.31, "interband_onset_eV": null, "reflectance_percent": {"450 nm": 54, "550 nm": 54, "633 nm": 56, "650 nm": 57}, "permittivity_at_633_nm": {"ε1": 6.1, "ε2": 24}, "dip_in_reflectance": {"wavelength_nm": 480, "reflectance_percent": 52}, "interband_ε2": {"0.5 eV": 31, "0.75 eV": 26, "1 eV": 25, "1.25 eV": 23, "1.5 eV": 21, "2 eV": 23, "3 eV": 25, "5 eV": 10}, "colour_CIELAB": {"L*": 78, "a*": 1, "b*": 0, "C*": 1}, "sunlight_absorbed_by_an_opaque_piece_percent": 40, "daylight_through_a_10_nm_film_percent": 18, "width_of_hyperbolic_range_eV": 0.0, "absorption_of_a_small_sphere_in_water_um2_per_um3": {"400 to 700 nm": 9.7, "700 to 1350 nm": 4.2}, "mean_interband_ε2_from_800_to_2500_nm": 24}, "ground_state": {"method": "r²SCAN", "program": "dft", "energy_above_hull_meV_per_atom": 11, "magnetic_order": "none"}, "notes_on_the_results": {"notes": ["The free electrons' plasma energy is 6.14 eV (8.0 along a, 5.9 along b and 3.6 along c). The plasmon is given for light polarised along a, where the crystal conducts best. That polarisation's ε₁ first rises through zero at 2.37 eV, but with an ε₂ of 20 that is too damped to count as a plasmon. The lowest zero that is sharp, or has little loss, is the plasmon at 12.31 eV.", "For light polarised along a, the ε₂ of the transitions between bands is already over 1 at 0.3 eV, the lowest energy that is looked at, so no onset is given. A clear window, in which it stays under 1 just above the plasmon, is looked for only where the plasmon lies under 5 eV.", "At 633 nm, by axis, ε is −4.5 + 22i along a, 0.83 + 19i along b and 22 + 30i along c. Depending on the polarisation, it reflects 59% along a, 52% along b and 56% along c, a contrast of 7 points.", "The absorption of a small sphere of it in water has no strong, clear peak between 0.5 and 5 eV, but rises to 48 μm² per μm³ by 5 eV. The sphere's plasmon needs ε₁ near −3.5 and a small ε₂.", "From 0.75 eV to 2.36 eV, ε₁ is negative for one polarisation and positive for another, and that is the widest of several such stretches. But to count as hyperbolic it has to be larger in size than ε₂ in both, and no such range is 0.05 eV wide. Within that stretch it comes nearest at 1.25 eV, where ε is −20 + 25i along a, −2.9 + 32i along b and 14 + 17i along c."]}, "run_times": {"this_property": ["r²SCAN single point with independent-particle optics (6 atoms, 648 k-points, 324-point k-mesh for the optics, 112 bands, k·p interpolation between the k-points): 1.9 min on 4 vCPUs (AMD EPYC)."]}}